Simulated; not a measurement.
{"material": "Pm-3m TbHg(111) on R-3m Ti₈C₅(0001)", "family": "joints between two conductors", "design": {"substrate": "Ti8C5", "film": "TbHg", "fit": 1}, "method": "One abrupt interface between two stoichiometric slabs in vacuum, at 0 K, with the film strained to the substrate. Indices are on the axes of each space group's standard setting. Each crystal was relaxed beforehand in r²SCAN+rVV10 in VASP. The learned potential PET-MAD ranked its faces and endings, and with D3 chose the arrangement, and but for magnetic metals and some other magnets set the film's thinning and inner displacements and each slab's far face, which DFT holds as they are. r²SCAN+rVV10 in our DFT code (PAW, 480 eV, dipole correction) relaxed up to 6 Å on each side of the interface, and the same atoms of each slab alone, for up to three pairs of endings. The values are those of the pair with the highest work of separation less the cost of its two cuts, which is the potential's less what the bare slabs gain in DFT.", "check_against_measurements": {"summary": "The works were compared with published values for 30 pairs. The 6 pairs of solid elements, whose values rest on estimated surface energies, were 0.27 J/m² off (root mean square), but the 24 of a metal on a carbide, nitride or boride, mostly measured as liquid drops and then raised by 28% (the median by which the solid metals' calculated surface energies exceed their liquids' measured surface tensions), were 1.3 J/m² too high on average, and their differences hardly beat predicting none (1.15 against 1.26 J/m²). The work functions of 41 faces, nearly all of elements, were 0.31 eV off, and 0.11 eV too low on average. Works between other compounds, and the distance, are unchecked. About a fifth of the library was added after this comparison: most of its magnets, ordered alloys and semimetals, every crystal of over 24 atoms, and those with Pr, Nd or a noble gas.", "properties": {"work of separation": {"bar": "missed, with an error in a change of 1.18 J/m², against a bar of 0.45 and 1.44 for predicting no change", "least_change_taken_as_resolved": "1.45 J/m²"}, "contact potential": {"bar": "missed, with an error in a change of 0.41 eV, against a bar of 0.30 and 0.82 for predicting no change", "least_change_taken_as_resolved": "0.45 eV"}}}, "known_limit": "Where our DFT code holds a lanthanide's 4f shell in the core, it uses pslibrary's PAW files with an added f projector. That projector was set by agreement with VASP, so a repeat in VASP isn't wholly independent.", "warnings": ["The 4f electrons of Tb are held in the core, as for a trivalent atom, by pslibrary's PAW files with an added f projector that was set by agreement with VASP.", "Nothing tests how far the two crystals would react in time, or whether this interface could be grown. Other faces, endings or oxygen contents can give very different values."], "caution": "Some of these results are doubtful; see the notes after them.", "substrate": {"formula": "Ti8C5", "space_group": "R-3m", "lattice_lengths_A": [6.117, 6.117, 14.826], "face": "(0001)", "cells_in_the_ending": 1, "outer_planes_before_relaxing": "C, Ti₄ at 1.3 Å, C₄ at 2.5 Å", "on_the_relaxed_bare_face": "each element's outermost atom lies at a depth of 0.0 Å for C and 1.1 Å for Ti", "bare_work_function_eV": 4.91}, "film": {"formula": "TbHg", "space_group": "Pm-3m", "lattice_lengths_A": [3.695, 3.695, 3.695], "face": "(111)", "cells_in_the_ending": 1, "outer_planes_before_relaxing": "Tb, Hg at 1.1 Å, Tb at 2.1 Å", "on_the_relaxed_bare_face": "each element's outermost atom lies at a depth of 0.0 Å for Tb and 0.7 Å for Hg", "note": "The lattice lengths are the unstrained crystal's, and the bare levels the strained film's.", "bare_work_function_eV": 2.8}, "fit": "4 cells of TbHg(111) on 3 of Ti₈C₅(0001), with [1-10] along [1-100], in 97.2 Å² and 165 atoms; the film is strained by +1.4% and +1.4% in the plane and −0.7% along its normal", "values": {"work_of_separation_J_per_m2": 2.99, "shortest_distance_across_A": 2.35, "contact_potential_eV": -2.11}, "standard_errors": {"work_of_separation_J_per_m2": 0.07, "contact_potential_eV": 0.55, "shortest_distance_across_A": 0.25}, "definitions": {"work_of_separation_J_per_m2": "The energy to part the interface into two relaxed slabs, with the film still strained.", "shortest_distance_across_A": "The shortest distance between an atom of the substrate and one of the film.", "contact_potential_eV": "The film's work function less the substrate's, on the bare faces that join.", "standard_errors": "Rough allowances for tied endings, a field in a slab, charge in r²SCAN's bands or a semimetal's gap on the k-mesh. They aren't statistical, and leave out the method's own error."}, "search": ["the learned potential PET-MAD, with D3's dispersion, relaxed 32 placings of 4 pairs of endings, and has a work of separation of 3.14 J/m² for this one", "Ti₈C₅ ends, before relaxing and in one cell of its face, in C, Ti₄ at 1.3 Å, C₄ at 2.5 Å", "TbHg ends, before relaxing and in one cell of its face, in Tb, Hg at 1.1 Å, Tb at 2.1 Å", "the potential has no spin, and was given Y in place of Tb"], "other_endings": ["in the same DFT with TbHg ending in Hg, Tb at 1.1 Å, Hg at 2.1 Å, which ranks 0.14 J/m² behind: contact potential −1.12 eV and work of separation 2.87 J/m², with a bare work function of 3.79 eV for TbHg and Hg–C nearest across (its joined cell's furthest atom, of Hg, moved 0.37 Å; less sure, for a rearranged bare slab)", "in the same DFT with Ti₈C₅ ending in Ti₄, C₄ at 1.2 Å, Ti₄ at 2.3 Å and TbHg ending in Hg, Tb at 1.1 Å, Hg at 2.1 Å, which ranks 0.20 J/m² behind: contact potential −1.00 eV and work of separation 2.85 J/m², with a bare work function of 4.79 eV for Ti₈C₅, a bare work function of 3.79 eV for TbHg and Hg–Ti nearest across (its joined cell's furthest atom, of Hg, moved 1.38 Å; less sure, for a rearranged joined cell)", "another pair of endings ties with the first, in this ranking or in the potential's alone, so its values could have come first"], "bonding": "shortest distance across 2.35 Å (Tb–C, the film's atom first); contacts within 1.17 times their covalent radii and 0.7 Å of both atoms' shortest: Tb–C 8.2 per nm² at 2.35–2.76 Å, Hg–C 2.1 per nm² at 2.35–2.39 Å, Hg–Ti 9.3 per nm² at 2.84–3.18 Å, Tb–Ti 6.2 per nm² at 2.86–3.15 Å", "structure": {"cell_A": [[0.0, 10.595, 0.0], [-9.176, -5.297, 0.0], [0.0, 0.0, 40.32]], "symbols": "Ti Ti Ti Ti C C C C Ti Ti Ti Ti C Ti Ti Ti Ti C C C C Ti Ti Ti Ti C Ti Ti Ti Ti C C C C Ti Ti Ti Ti C Ti Ti Ti Ti C C C C Ti Ti Ti Ti C Ti Ti Ti Ti C C C C Ti Ti Ti Ti C Ti Ti Ti Ti C C C C Ti Ti Ti Ti C Ti Ti Ti Ti C C C C Ti Ti Ti Ti C Ti Ti Ti Ti C C C C Ti Ti Ti Ti C Ti Ti Ti Ti C C C C Ti Ti Ti Ti C Hg Tb Hg Tb Hg Tb Hg Tb Hg Tb Hg Tb Hg Tb Hg Tb Hg Tb Hg Tb Hg Tb Hg Tb Hg Tb Hg Tb Hg Tb Hg Tb Hg Tb Hg Tb Hg Tb Hg Tb Hg Tb Hg Tb Hg Tb Hg Tb", "substrate_atoms": 117, "positions_from_the_learned_potential_A": [[-6.12, 1.81, 7.44], [-4.63, 4.39, 7.44], [-7.61, 4.39, 7.44], [-3.06, 1.76, 7.38], [-6.12, 3.53, 8.6], [-4.59, 0.88, 8.52], [-1.53, 0.88, 8.52], [-3.06, 3.54, 8.52], [-6.12, 0.0, 9.68], [-3.06, 0.07, 9.74], [-1.59, 2.62, 9.74], [-4.53, 2.62, 9.74], [-3.06, 1.76, 11.03], [-3.06, 3.48, 12.32], [-4.55, 0.91, 12.32], [-1.57, 0.91, 12.32], [-6.12, 3.53, 12.33], [-6.12, -0.0, 13.49], [-7.65, 2.65, 13.49], [-4.59, 2.65, 13.49], [-3.06, -0.0, 13.49], [-3.06, 1.77, 14.65], [-6.12, 1.81, 14.66], [-4.63, 4.39, 14.66], [-7.61, 4.39, 14.66], [-6.12, 3.55, 15.95], [-6.13, 5.23, 17.28], [-7.63, 2.72, 17.22], [-4.61, 2.68, 17.19], [-6.15, -0.06, 17.27], [-3.08, 1.75, 18.41], [-4.56, 4.4, 18.4], [-7.66, 4.39, 18.48], [-6.13, 1.75, 18.27], [-6.05, 3.41, 19.56], [-3.01, 3.58, 19.51], [-4.68, 0.89, 19.5], [-1.5, 0.89, 19.64], [-6.28, 1.83, 21.13], [-0.0, 1.81, 7.44], [-7.68, -0.9, 7.44], [-1.49, 4.39, 7.44], [-6.12, 7.06, 7.38], [-0.0, 3.53, 8.6], [-7.65, -4.42, 8.52], [-4.58, 6.18, 8.52], [-6.12, -1.76, 8.52], [-9.17, -5.3, 9.68], [-6.12, 5.37, 9.74], [-4.65, -2.68, 9.74], [-7.59, -2.68, 9.74], [-6.12, 7.06, 11.03], [-6.12, -1.81, 12.32], [-7.61, 6.2, 12.32], [-4.63, 6.2, 12.32], [-0.0, 3.53, 12.33], [-9.18, 5.3, 13.49], [-1.53, 2.65, 13.49], [-7.65, -2.65, 13.49], [-6.12, 5.3, 13.49], [-6.12, 7.06, 14.65], [-9.18, -3.48, 14.66], [-7.69, -0.91, 14.66], [-1.49, 4.39, 14.66], [-9.16, -1.77, 15.96], [-9.15, -0.06, 17.25], [-1.47, 2.66, 17.25], [-7.69, -2.63, 17.28], [-9.17, -5.29, 17.3], [-6.11, 7.02, 18.49], [-7.62, -0.88, 18.49], [-1.5, 4.43, 18.41], [-9.17, -3.53, 18.48], [-9.15, -1.73, 19.58], [-6.09, -1.85, 19.57], [-7.71, 6.11, 19.63], [-4.53, 6.07, 19.6], [-0.04, -0.02, 21.0], [-3.06, 7.1, 7.44], [-1.57, -0.9, 7.44], [-4.55, -0.9, 7.44], [-9.18, 1.76, 7.38], [-3.06, -1.76, 8.6], [-1.53, 6.18, 8.52], [-7.64, 0.88, 8.52], [-0.0, 8.83, 8.52], [-3.06, 5.3, 9.68], [-9.17, 0.07, 9.74], [-7.71, 2.62, 9.74], [-1.47, 7.91, 9.74], [-9.18, 1.76, 11.03], [-0.0, 8.78, 12.32], [-1.49, 6.2, 12.32], [-7.69, 0.91, 12.32], [-3.06, 8.83, 12.33], [-3.06, 5.3, 13.49], [-4.59, 7.95, 13.49], [-1.53, 7.95, 13.49], [-9.18, -0.0, 13.49], [-0.0, 7.06, 14.65], [-3.06, 7.11, 14.66], [-1.57, 9.69, 14.66], [-4.55, -0.91, 14.66], [-3.06, 8.82, 15.96], [-3.07, -0.06, 17.25], [-4.53, 7.93, 17.26], [-1.6, 7.97, 17.27], [-3.04, 5.32, 17.26], [-0.02, 7.09, 18.44], [-1.55, -0.85, 18.44], [-4.62, -0.91, 18.44], [-3.05, 7.05, 18.48], [-3.09, -1.73, 19.56], [-0.08, 8.91, 19.59], [-1.56, 6.13, 19.63], [-7.63, 1.01, 19.52], [-2.93, 5.08, 21.02], [-1.64, -0.66, 32.94], [-0.11, 7.29, 32.03], [-3.17, 7.29, 31.15], [-1.65, -0.66, 29.96], [-0.12, 7.29, 28.9], [-3.18, 7.29, 27.89], [-1.65, -0.66, 26.83], [-0.28, 7.27, 25.38], [-3.24, 7.18, 24.98], [-1.44, -0.37, 22.92], [-0.29, 7.08, 22.18], [-3.19, 7.28, 22.14], [-1.64, 4.64, 32.94], [-0.11, 1.99, 32.03], [-3.17, 1.99, 31.15], [-1.65, 4.64, 29.96], [-0.12, 1.99, 28.9], [-3.18, 1.99, 27.89], [-1.65, 4.64, 26.83], [-0.17, 2.02, 25.66], [-3.08, 1.98, 24.81], [-1.61, 4.41, 22.95], [-9.11, -3.13, 22.02], [-3.94, 2.25, 21.97], [-6.23, -3.31, 32.94], [-4.7, 4.64, 32.03], [-7.76, 4.64, 31.15], [-6.24, -3.31, 29.96], [-4.71, 4.64, 28.9], [-7.76, 4.64, 27.89], [-6.23, -3.31, 26.83], [-4.69, 4.63, 25.5], [-7.95, 4.71, 24.9], [-6.48, -3.29, 23.47], [-4.96, 5.0, 22.34], [-7.56, 3.94, 22.07], [-6.23, 1.99, 32.94], [-4.7, -0.66, 32.03], [-7.76, -0.65, 31.15], [-6.24, 1.99, 29.96], [-4.71, -0.65, 28.9], [-7.76, -0.66, 27.89], [-6.23, 1.99, 26.83], [-4.56, -0.75, 25.46], [-7.79, -0.7, 24.93], [-6.24, 1.87, 23.96], [-4.45, -0.73, 22.08], [-7.35, -0.33, 22.02]], "relaxed_positions_A": [[-6.12, 1.81, 7.44], [-4.63, 4.39, 7.44], [-7.61, 4.39, 7.44], [-3.06, 1.76, 7.38], [-6.12, 3.53, 8.6], [-4.59, 0.88, 8.52], [-1.53, 0.88, 8.52], [-3.06, 3.54, 8.52], [-6.12, 0.0, 9.68], [-3.06, 0.07, 9.74], [-1.59, 2.62, 9.74], [-4.53, 2.62, 9.74], [-3.06, 1.76, 11.03], [-3.06, 3.48, 12.32], [-4.55, 0.91, 12.32], [-1.57, 0.91, 12.32], [-6.12, 3.53, 12.33], [-6.12, 0.0, 13.49], [-7.65, 2.65, 13.49], [-4.59, 2.65, 13.49], [-3.06, 0.0, 13.49], [-3.06, 1.77, 14.65], [-6.12, 1.81, 14.66], [-4.63, 4.39, 14.66], [-7.61, 4.39, 14.66], [-6.12, 3.55, 15.96], [-6.13, 5.23, 17.29], [-7.63, 2.7, 17.23], [-4.62, 2.68, 17.22], [-6.14, -0.05, 17.27], [-3.08, 1.75, 18.4], [-4.56, 4.4, 18.44], [-7.66, 4.39, 18.47], [-6.13, 1.74, 18.31], [-6.08, 3.4, 19.58], [-3.03, 3.57, 19.57], [-4.65, 0.9, 19.5], [-1.51, 0.88, 19.63], [-6.53, 1.92, 21.19], [-0.0, 1.81, 7.44], [-7.68, -0.9, 7.44], [-1.49, 4.39, 7.44], [-6.12, 7.06, 7.38], [-0.0, 3.53, 8.6], [-7.65, -4.42, 8.52], [-4.58, 6.18, 8.52], [-6.12, -1.76, 8.52], [-9.17, -5.3, 9.68], [-6.12, 5.37, 9.74], [-4.65, -2.68, 9.74], [-7.59, -2.68, 9.74], [-6.12, 7.06, 11.03], [-6.12, -1.81, 12.32], [-7.61, 6.2, 12.32], [-4.63, 6.2, 12.32], [0.0, 3.53, 12.33], [-9.18, 5.3, 13.49], [-1.53, 2.65, 13.49], [-7.65, -2.65, 13.49], [-6.12, 5.3, 13.49], [-6.12, 7.06, 14.65], [-9.18, -3.48, 14.66], [-7.69, -0.91, 14.66], [-1.49, 4.39, 14.66], [-9.18, -1.78, 15.96], [-9.16, -0.06, 17.26], [-1.48, 2.66, 17.26], [-7.69, -2.65, 17.26], [-9.19, -5.3, 17.29], [-6.11, 7.03, 18.48], [-7.63, -0.89, 18.47], [-1.52, 4.41, 18.43], [-9.18, -3.54, 18.46], [-9.15, -1.75, 19.56], [-6.09, -1.84, 19.55], [-7.71, 6.12, 19.6], [-4.53, 6.09, 19.63], [-0.06, 0.04, 20.98], [-3.06, 7.1, 7.44], [-1.57, -0.9, 7.44], [-4.55, -0.9, 7.44], [-9.18, 1.76, 7.38], [-3.06, -1.76, 8.6], [-1.53, 6.18, 8.52], [-7.64, 0.88, 8.52], [-0.0, 8.83, 8.52], [-3.06, 5.3, 9.68], [-9.17, 0.07, 9.74], [-7.71, 2.62, 9.74], [-1.47, 7.91, 9.74], [-9.18, 1.76, 11.03], [0.0, 8.78, 12.32], [-1.49, 6.2, 12.32], [-7.69, 0.91, 12.32], [-3.06, 8.83, 12.33], [-3.06, 5.3, 13.49], [-4.59, 7.95, 13.49], [-1.53, 7.95, 13.49], [-9.18, 0.0, 13.49], [0.0, 7.06, 14.65], [-3.06, 7.11, 14.66], [-1.57, 9.69, 14.66], [-4.55, -0.91, 14.66], [-3.06, 8.82, 15.96], [-3.06, -0.06, 17.24], [-4.54, 7.93, 17.26], [-1.59, 7.96, 17.27], [-3.05, 5.3, 17.29], [-0.03, 7.08, 18.43], [-1.55, -0.87, 18.45], [-4.62, -0.89, 18.42], [-3.06, 7.03, 18.47], [-3.1, -1.74, 19.55], [-0.09, 8.89, 19.62], [-1.55, 6.13, 19.64], [-7.64, 0.99, 19.53], [-2.9, 5.13, 21.03], [-1.62, -0.64, 32.94], [-0.09, 7.3, 32.03], [-3.15, 7.31, 31.15], [-1.63, -0.65, 29.97], [-0.1, 7.31, 28.91], [-3.16, 7.3, 27.9], [-1.63, -0.65, 26.84], [-0.3, 7.32, 25.42], [-3.29, 7.27, 25.03], [-1.46, -0.26, 22.91], [-0.12, 7.08, 22.1], [-2.97, 7.31, 22.19], [-1.62, 4.65, 32.94], [-0.09, 2.0, 32.03], [-3.15, 2.01, 31.15], [-1.63, 4.65, 29.97], [-0.1, 2.01, 28.91], [-3.16, 2.0, 27.9], [-1.63, 4.65, 26.84], [-0.15, 2.03, 25.64], [-2.99, 2.11, 24.82], [-1.53, 4.37, 22.86], [-8.84, -3.14, 22.02], [-4.11, 2.23, 22.06], [-6.21, -3.29, 32.94], [-4.68, 4.65, 32.03], [-7.74, 4.66, 31.15], [-6.22, -3.3, 29.97], [-4.69, 4.66, 28.91], [-7.74, 4.65, 27.9], [-6.21, -3.29, 26.84], [-4.65, 4.62, 25.52], [-7.9, 4.72, 24.99], [-6.27, -3.22, 23.6], [-4.89, 5.07, 22.29], [-7.56, 4.17, 22.14], [-6.21, 2.0, 32.94], [-4.68, -0.65, 32.03], [-7.74, -0.64, 31.15], [-6.22, 2.0, 29.97], [-4.69, -0.64, 28.91], [-7.74, -0.65, 27.9], [-6.21, 2.0, 26.84], [-4.49, -0.56, 25.4], [-7.73, -0.69, 24.97], [-6.45, 1.9, 23.95], [-4.34, -0.75, 21.98], [-7.21, -0.37, 22.02]], "largest_force_eV_per_A": 0.066}, "notes_on_the_results": {"warnings": ["The joined cell has rearranged, moving an atom of C in Ti₈C₅ by 2.0 Å, and another search could end elsewhere.", "Alone, the slab of Ti₈C₅ has rearranged, moving an atom of C by 1.9 Å. Its bare levels are that slab's, and the work is measured against it.", "In the joined cell, through much of the slab of TbHg, some distances between neighbours have changed by about 0.3 Å beyond any strain, so it may no longer have the structure that is named."]}, "run_times": ["structure search with the learned potential PET-MAD and D3 (165 atoms): 227 s on 16 vCPUs (AMD EPYC).", "r²SCAN+rVV10 relaxation of a slab in our DFT code, 7 runs (48 to 165 atoms): 96 to 727 s each on 16 vCPUs (AMD EPYC, Intel Xeon).", "r²SCAN+rVV10 single point of a slab in our DFT code, 3 runs (165 atoms): 366 to 544 s each on 60 vCPUs (Intel Xeon).", "r²SCAN+rVV10 single point of a slab in our DFT code, 4 runs (48 to 117 atoms): 67 to 263 s each on 16 vCPUs (AMD EPYC)."]}